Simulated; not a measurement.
{"formula": "Mg6PdZn", "space_group": "I4/mmm", "property": "orbital make-up of the electronic states", "method": {"name": "r²SCAN, with Löwdin's projections of the states", "program": "our DFT code", "known_error": "In our tests on 61 crystals, our DFT code and VASP agreed within 0.05 eV on a centre and 1 point on a share nine times in ten, but another choice of orbitals often changes a share by 10 to 60% of itself, and typically moves a centre by 0.1 eV, or by 0.3 for an early metal's d and 0.7 for a metal's p."}, "notes": ["Our DFT code projects the states on free atoms' orbitals, made orthogonal by Löwdin's method, and our own script averages over energy, so counts and shares are approximate.", "A shell's centre is the mean energy of the middle 80% of its filled states, over all its element's atoms, and its marks are the means around their 10% and 90% points. Its count includes its share of the bonds, so a formally empty shell has one too.", "In our tests against measurement (in arXiv:1505.05245 and arXiv:2007.11150), r²SCAN put the d states of Zn and Cd 1.6 to 3.2 eV too high.", "Energies are from the Fermi level, and states are counted down to −12 eV, or −17 for Zn 3d. A shell may have gaps between its marks, so its centre is a mean and needn't be a level. Weight in a distant band can pull a mark far out, and the centre too.", "Densities of states are of both spins, and are converged to about 5%, except beside narrow peaks and in dips. Those at the Fermi level are averaged over about 0.1 eV, so beside a steep edge they take in its tail."], "caution": "Some of these results are doubtful; see the notes after them.", "structure": {"cell": {"a": 4.605, "c": 14.546}, "sites": [["Mg", "4e", 0, 0, 0.2474], ["Mg", "8g", 0, 0.5, 0.1057], ["Pd", "2a", 0, 0, 0], ["Zn", "2b", 0, 0, 0.5]], "relaxed_in": "r²SCAN", "starting_structure": "a calculated one from the Alexandria database"}, "values": {"filled_shells": {"Pd 4d": {"electrons_per_atom": 9.7, "centre_eV": -3.35, "lower_mark_eV": -4.1, "upper_mark_eV": -2.3}, "Zn 3d": {"electrons_per_atom": 10.0, "centre_eV": -7.77, "lower_mark_eV": -7.8, "upper_mark_eV": -7.7}}, "states_at_the_fermi_level_per_eV_per_atom": 0.31, "mean_states_per_eV_per_atom_in_ranges_from_the_fermi_level": {"−1.5 to 0 eV": 0.33, "−0.3 to 0 eV": 0.3, "0 to 0.3 eV": 0.31, "0 to 1.5 eV": 0.34}, "shares_at_the_fermi_level_percent": {"Pd 4d": 5, "the rest": 95}, "states_at_the_fermi_level_per_eV_per_atom_of_its_element": {"Pd 4d": 0.12, "Zn 3d": 0.004}}, "ground_state": {"method": "r²SCAN", "program": "our DFT code", "energy_above_hull_meV_per_atom": 36, "magnetic_order": "none"}, "notes_on_the_results": {"notes": ["Within 1.5 eV of the Fermi level the density of states, per eV and atom and averaged over about 0.1 eV, is highest (0.40) at the upper end of that range. Within 1.5 eV of the Fermi level it is lowest (0.29) at +0.40 eV.", "The rest of the states lies in shells that aren't named, such as most elements' outer s, or in no orbital, as between the atoms. At the Fermi level it is so large that the named shells are a poor description. Most metals' empty p shells aren't projected on, so their neighbours' counts and shares take in part of that weight."]}, "run_times": {"this_property": ["Our DFT code, r²SCAN single point with density of states (8 atoms, 8×8×8 k-mesh, 15×15×15 k-mesh for the density of states): 12 s on 16 vCPUs (AMD EPYC)."]}}